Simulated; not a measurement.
{"formula": "ZrCoSb", "space_group": "F-43m", "property": "relaxed structure and ground state", "method": {"name": "PBEsol", "program": "dft", "in_general": "The crystal is relaxed with density functional theory in a plane-wave PAW code, using PBEsol, a GGA functional, with spin. DFT starts from a learned potential's guess (PET-MAD or PET-OMat) where that lies near the starting structure, and from the starting structure too where the guess goes far. A few collinear magnetic orders are tried wherever a moment survives, and the relaxation keeps the starting symmetry unless such an order lowers it. All this is at 0 K, for perfectly ordered crystals, without zero-point energy, spin–orbit coupling, a Hubbard U or long-range dispersion forces."}, "structure": {"cell": {"a": 6.022}, "sites": [["Zr", "4a", 0, 0, 0], ["Co", "4c", 0.25, 0.25, 0.25], ["Sb", "4b", 0.5, 0.5, 0.5]], "relaxed_in": "PBEsol", "starting_structure": "a calculated one from the Open Quantum Materials Database", "before_relaxation": {"space_group": "F-43m", "cell": {"a": 6.069}, "sites": [["Zr", "4a", 0, 0, 0], ["Co", "4c", 0.25, 0.25, 0.25], ["Sb", "4b", 0.5, 0.5, 0.5]]}}, "values": {"volume_Å3_per_atom": 18.2, "density_g_per_cm3": 8.27, "formation_energy_eV_per_atom": -0.821, "band_gap_eV": 1.08, "least_direct_gap_eV": 1.78, "magnetic_order": "none"}, "notes_on_the_results": {"notes": ["Relaxed ZrCoSb: space group F-43m, 3 atoms in the primitive cell, 18.20 Å³ per atom, 8.27 g/cm³", "Neighbours: Zr has 4 Co at 2.61 Å and 6 Sb at 3.01 Å. Co has 4 Zr at 2.61 Å and 4 Sb at 2.61 Å. Sb has 4 Co at 2.61 Å and 6 Zr at 3.01 Å.", "Formation energy: −0.821 eV per atom, from hcp Zr (space group P6_3/mmc), ferromagnetic hcp Co (space group P6_3/mmc) and rhombohedral Sb (space group R-3m).", "Magnetism: no moments survive from a start with parallel spins.", "Band gap (PBEsol): 1.08 eV, indirect, from L to X. The least direct gap is 1.78 eV, at a point near k = (1, 0.12, 0.02). Here k is in the reciprocal axes of the conventional cell."]}, "run_times": {"this_calculation": ["The learned potential PET-OMat, first guess at the structure, which DFT may not use (3 atoms): 7 s on 4 vCPUs (Intel Xeon).", "PBEsol single point, 2 runs (3 atoms): 3 s (6×6×6 k-mesh, spin-polarised) and 5 s (9×9×9 k-mesh) on 4 vCPUs.", "PBEsol relaxation (3 atoms, 6×6×6 k-mesh, 4 steps): 4 s on 4 vCPUs (Intel Xeon).", "PBEsol single point with band energies, 4 runs (3 atoms, 6×6×6 k-mesh): from 2 s (bands at 47 k-points) to 4 s (bands at 19 k-points) on 4 vCPUs, summing to 13 s.", "Together these used 2.1 vCPU-minutes."]}}